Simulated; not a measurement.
{"formula": "C10H13NaO9", "space_group": "P-1", "property": "electric field gradients and quadrupole couplings", "method": {"name": "r²SCAN+rVV10", "program": "dft", "known_error": "In our tests on 74 crystals, 83 quadrupole couplings of various elements lay typically 10% from the measured ones, and within 25% four times in five, though small ones can be far off."}, "notes": ["The gradients are for atoms at rest. Vzz is the tensor's principal value of largest size. A coupling is the size of eQVzz/h, for the isotope's tabulated quadrupole moment Q (Stone, IAEA, INDC(NDS)-0833, 2021). A site's number counts its element's sites in the structure's order.", "Our tests had no ²H. Where water or a CH₃, NH₃ or NH₄ group turns, a measured coupling is an average, and can be far smaller.", "The remaining notes are on the crystal's structure and ground state.", "The gap in r²SCAN+rVV10 is typically 20 to 30% too narrow, by our tests."], "caution": "Some of these results are doubtful; see the notes after them.", "structure": {"cell": {"a": 5.141, "b": 9.754, "c": 13.147, "alpha": 112.18, "beta": 96.4, "gamma": 103.27}, "sites": [["Na", "2i", 0.1623, 0.3756, 0.4792], ["H", "2i", 0.0852, 0.2315, 0.891], ["H", "2i", 0.1315, 0.8566, 0.4708], ["H", "2i", 0.1261, 0.1885, 0.628], ["H", "2i", 0.0829, 0.3429, 0.1043], ["H", "2i", 0.1111, 0.6515, 0.327], ["H", "2i", 0.1716, 0.6796, 0.1432], ["H", "2i", 0.1744, 0.8286, 0.8], ["H", "2i", 0.2626, 0.9313, 0.0487], ["H", "2i", 0.2999, 0.572, 0.9011], ["H", "2i", 0.2896, 0.2088, 0.0697], ["H", "2i", 0.5219, 0.8453, 0.0856], ["H", "2i", 0.4467, 0.12, 0.399], ["H", "2i", 0.4964, 0.5647, 0.1345], ["C", "2i", 0.1282, 0.7761, 0.1308], ["C", "2i", 0.1621, 0.0595, 0.2526], ["C", "2i", 0.2832, 0.3264, 0.1119], ["C", "2i", 0.3348, 0.6541, 0.7326], ["C", "2i", 0.3035, 0.936, 0.2191], ["C", "2i", 0.3317, 0.8723, 0.0965], ["C", "2i", 0.3528, 0.5245, 0.3136], ["C", "2i", 0.4736, 0.061, 0.6965], ["C", "2i", 0.4779, 0.545, 0.8716], ["C", "2i", 0.468, 0.4178, 0.23], ["O", "2i", -0.0191, 0.0571, 0.1798], ["O", "2i", 0.0098, 0.2298, 0.5892], ["O", "2i", 0.2018, 0.6043, 0.6359], ["O", "2i", 0.1767, 0.5741, 0.2668], ["O", "2i", 0.2376, 0.1616, 0.3541], ["O", "2i", 0.3143, 0.7738, 0.8168], ["O", "2i", 0.3522, 0.1598, 0.7187], ["O", "2i", 0.4147, 0.9457, 0.5961], ["O", "2i", 0.4059, 0.5614, 0.4153]], "relaxed_in": "r²SCAN+rVV10", "starting_structure": "a measured one from the Crystallography Open Database"}, "values": {"sites": {"Na": {"Vzz_1e21_V_per_m2": -0.9, "asymmetry": 0.92, "Vzz_axis": "at 39° to its shortest bond (to O)", "isotope": "23Na", "quadrupole_coupling_size_MHz": 2.26, "highest_NQR_line_MHz": 1.28}, "H1": {"Vzz_1e21_V_per_m2": 2.93, "asymmetry": 0.05, "isotope": "2H", "quadrupole_coupling_size_MHz": 0.202, "highest_NQR_line_MHz": 0.154}, "H2": {"Vzz_1e21_V_per_m2": 3.69, "asymmetry": 0.11, "isotope": "2H", "quadrupole_coupling_size_MHz": 0.255, "highest_NQR_line_MHz": 0.198}, "H3": {"Vzz_1e21_V_per_m2": 3.09, "asymmetry": 0.13, "isotope": "2H", "quadrupole_coupling_size_MHz": 0.213, "highest_NQR_line_MHz": 0.167}, "H4": {"Vzz_1e21_V_per_m2": 2.95, "asymmetry": 0.04, "isotope": "2H", "quadrupole_coupling_size_MHz": 0.204, "highest_NQR_line_MHz": 0.155}, "H5": {"Vzz_1e21_V_per_m2": 2.16, "asymmetry": 0.15, "isotope": "2H", "quadrupole_coupling_size_MHz": 0.149, "highest_NQR_line_MHz": 0.118}, "H6": {"Vzz_1e21_V_per_m2": 2.88, "asymmetry": 0.05, "isotope": "2H", "quadrupole_coupling_size_MHz": 0.199, "highest_NQR_line_MHz": 0.152}, "H7": {"Vzz_1e21_V_per_m2": 1.68, "asymmetry": 0.11, "isotope": "2H", "quadrupole_coupling_size_MHz": 0.116, "highest_NQR_line_MHz": 0.09}, "H8": {"Vzz_1e21_V_per_m2": 2.89, "asymmetry": 0.04, "isotope": "2H", "quadrupole_coupling_size_MHz": 0.2, "highest_NQR_line_MHz": 0.152}, "H9": {"Vzz_1e21_V_per_m2": 2.91, "asymmetry": 0.06, "isotope": "2H", "quadrupole_coupling_size_MHz": 0.201, "highest_NQR_line_MHz": 0.154}, "H10": {"Vzz_1e21_V_per_m2": 2.91, "asymmetry": 0.04, "isotope": "2H", "quadrupole_coupling_size_MHz": 0.201, "highest_NQR_line_MHz": 0.153}, "H11": {"Vzz_1e21_V_per_m2": 2.92, "asymmetry": 0.06, "isotope": "2H", "quadrupole_coupling_size_MHz": 0.202, "highest_NQR_line_MHz": 0.154}, "H12": {"Vzz_1e21_V_per_m2": 1.05, "asymmetry": 0.47, "isotope": "2H", "quadrupole_coupling_size_MHz": 0.073, "highest_NQR_line_MHz": 0.063}, "H13": {"Vzz_1e21_V_per_m2": 2.86, "asymmetry": 0.06, "isotope": "2H", "quadrupole_coupling_size_MHz": 0.197, "highest_NQR_line_MHz": 0.151}, "C1": {"Vzz_1e21_V_per_m2": 2.5, "asymmetry": 0.39}, "C2": {"Vzz_1e21_V_per_m2": 3.74, "asymmetry": 0.36}, "C3": {"Vzz_1e21_V_per_m2": 2.4, "asymmetry": 0.53}, "C4": {"Vzz_1e21_V_per_m2": 3.62, "asymmetry": 0.67}, "C5": {"Vzz_1e21_V_per_m2": 1.89, "asymmetry": 0.99}, "C6": {"Vzz_1e21_V_per_m2": 2.48, "asymmetry": 0.38}, "C7": {"Vzz_1e21_V_per_m2": 3.76, "asymmetry": 0.73}, "C8": {"Vzz_1e21_V_per_m2": 3.68, "asymmetry": 0.74}, "C9": {"Vzz_1e21_V_per_m2": 2.71, "asymmetry": 0.3}, "C10": {"Vzz_1e21_V_per_m2": -1.94, "asymmetry": 1.0}, "O1": {"Vzz_1e21_V_per_m2": -11.2, "asymmetry": 0.76, "isotope": "17O", "quadrupole_coupling_size_MHz": 6.91, "highest_NQR_line_MHz": 1.9}, "O2": {"Vzz_1e21_V_per_m2": -12.7, "asymmetry": 0.82, "isotope": "17O", "quadrupole_coupling_size_MHz": 7.88, "highest_NQR_line_MHz": 2.14}, "O3": {"Vzz_1e21_V_per_m2": -14.1, "asymmetry": 0.36, "isotope": "17O", "quadrupole_coupling_size_MHz": 8.7, "highest_NQR_line_MHz": 2.55}, "O4": {"Vzz_1e21_V_per_m2": 12.8, "asymmetry": 0.22, "isotope": "17O", "quadrupole_coupling_size_MHz": 7.91, "highest_NQR_line_MHz": 2.35}, "O5": {"Vzz_1e21_V_per_m2": 10.1, "asymmetry": 0.94, "isotope": "17O", "quadrupole_coupling_size_MHz": 6.26, "highest_NQR_line_MHz": 1.67}, "O6": {"Vzz_1e21_V_per_m2": 12.6, "asymmetry": 0.07, "isotope": "17O", "quadrupole_coupling_size_MHz": 7.79, "highest_NQR_line_MHz": 2.34}, "O7": {"Vzz_1e21_V_per_m2": -12.8, "asymmetry": 0.4, "isotope": "17O", "quadrupole_coupling_size_MHz": 7.92, "highest_NQR_line_MHz": 2.31}, "O8": {"Vzz_1e21_V_per_m2": 10.9, "asymmetry": 0.14, "isotope": "17O", "quadrupole_coupling_size_MHz": 6.77, "highest_NQR_line_MHz": 2.02}, "O9": {"Vzz_1e21_V_per_m2": -14.7, "asymmetry": 0.23, "isotope": "17O", "quadrupole_coupling_size_MHz": 9.09, "highest_NQR_line_MHz": 2.7}}}, "ground_state": {"method": "r²SCAN+rVV10", "program": "dft", "energy_above_hull_meV_per_atom": 167, "magnetic_order": "none"}, "notes_on_the_results": {"notes": ["Where the asymmetry is near 1, Vzz's sign and axis say little.", "The remaining notes are on the crystal's structure and ground state.", "The crystal's relaxation moved far from the starting structure.", "Its volume ends 7% smaller than in the measured structure from which it began. The calculation leaves out thermal and zero-point expansion."]}, "run_times": {"this_property": ["r²SCAN+rVV10 single point with electric field gradients (66 atoms, 84 k-points): 29 s on 16 vCPUs (AMD EPYC)."]}}